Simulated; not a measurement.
{"material": "amorphous In₇₀Si₂₁Zn₉ oxide", "nominal_atomic_percent": {"In": 27.34, "O": 60.94, "Si": 8.2, "Zn": 3.52}, "how_its_cells_were_made": "The learned potential PET-MAD-S 1.6 cooled 6 melts of about 102 atoms (starting temperature 3000 to 3900 K) at 67 to 85 K/ps, with its pressure corrected to DFT's, to 45% of their starting temperature, and then to 300 K in a few ps. VASP, in r²SCAN+rVV10 without spin, then relaxed each glass's atoms and volume at 0 K. Springs kept the hot anions from pairing. So fast a quench leaves more disorder than a real glass has, and the composition may really crystallise or unmix.", "cells": 6, "density": {"method": "The volume that VASP's r²SCAN+rVV10 gave after the learned potential's quench.", "known_error": "It was 4% from the measured density (root mean square) in 45 oxide glasses and dense films.", "g_per_cm3": 5.91}, "thermal_conductivity": {"method": "Calculated by the harmonic theory of Allen and Feldman, in r²SCAN+rVV10 without spin, by our plane-wave PAW DFT code. That relaxed each cell's atoms again at its volume, to 0.003 eV/Å, and found its force constants by perturbation theory, at 500 eV and Γ. They were interpolated to 4×4×4 wavevectors, with the long-ranged forces of the Born charges. A mode's diffusivity sums its couplings to the others by the heat flux, and we gave that sum's delta function a Gaussian's standard deviation of 1 to 1.1 meV, which is four spacings of the lower half of the modes. The modes have Bose–Einstein statistics, and the structure is frozen at every temperature. Anharmonicity, the long free paths of sound waves, any electrons' heat and a film's interfaces are left out.", "known_error": "It usually reads low, and it failed its check on films. For about 55 bulk oxide glasses at room temperature, it gave a median 0.8 of the measured value, and 0.65 to 1.1 for eight in ten. About a quarter of those were measured as diffusivities, which we multiplied by our own heat capacities. For 19 oxide and nitride films the median was 0.8 too, but that range was 0.5 to 1.6, and it predicted the changes between one laboratory's films no better than assuming none. In–Zn and In–Ga–Zn oxides read 0.45 to 0.75, and no oxide of Hf or Zr could be checked. Other temperatures are nearly unchecked, and the cold values can be much lower still, as Si₃N₄'s was at 100 K.", "numerical_tests": "In tests on three to fourteen oxide cells each, other k-points, a higher cutoff or HSE06 moved the value at 300 K by under 2%. Twice the atoms moved Al₂O₃'s by 2%, and SiO₂'s by −1 ± 8%. VASP's force constants, with our own sum, agreed within 3% in two cells.", "at_300_k_w_per_m_k": 0.689, "its_standard_error_over_the_cells": 0.004, "by_cell_at_300_k_w_per_m_k": {"1": 0.687, "2": 0.683, "3": 0.683, "4": 0.7, "5": 0.701, "6": 0.678}, "thermal_diffusivity_at_300_k_mm2_per_s": 0.287, "by_temperature_w_per_m_k": {"100 K": 0.406, "150 K": 0.522, "200 K": 0.599, "250 K": 0.652, "300 K": 0.689, "400 K": 0.734, "500 K": 0.759, "600 K": 0.774}}, "minimum_thermal_conductivity": {"method": "Cahill and Pohl's formula, for comparison, with the speeds of sound from Voigt's averages of VASP's r²SCAN+rVV10 elastic constants. For those a learned potential proposed how the ions follow a strain.", "known_error": "For about 75 oxides and nitrides, the value at 300 K was a median 1.0 times the measured one, and 0.7 to 1.6 for eight in ten. Such cells' Young's moduli average about a fifth under the measured ones, so the speeds are probably a tenth low.", "longitudinal_and_transverse_speeds_km_per_s": [4.98, 2.58], "at_300_k_w_per_m_k": 0.92, "at_high_temperature_w_per_m_k": 1.0}, "thermodynamics": {"method": "Our harmonic sums over the same r²SCAN+rVV10 modes of our DFT code, at constant volume.", "known_error": "They weren't checked against measurements. They leave out anharmonicity, expansion, the glass transition and the configurational entropy.", "heat_capacity_j_per_g_k": {"100 K": 0.18, "150 K": 0.261, "200 K": 0.324, "250 K": 0.371, "300 K": 0.406, "400 K": 0.453, "500 K": 0.48, "600 K": 0.498}, "vibrational_entropy_at_300_k_j_per_k_and_mole_of_atoms": 20.6, "zero_point_energy_mev_per_atom": 70.4}, "vibrations": {"method": "Our sums over the same harmonic r²SCAN+rVV10 modes and Allen–Feldman diffusivities of our DFT code, with the cells pooled. A participation ratio is 1 where all atoms share a mode's energy equally.", "known_error": "They weren't checked against measurements. In four cells of various glasses, VASP's wavenumbers agreed within about 5 cm⁻¹ (root mean square). So small a cell describes the lowest band poorly, and overstates a localised mode's participation ratio.", "columns": ["per cent of the modes", "their mean diffusivity in mm²/s", "per cent of the conductivity at 300 K", "their mean participation ratio at Γ", "per cent of the infrared intensity at Γ, by the Born charges of every cell"], "by_wavenumber_per_cm": {"0 to 100": [10.7, 0.523, 26.0, 0.25, 1.3], "100 to 200": [20.5, 0.379, 34.9, 0.33, 6.4], "200 to 300": [15.0, 0.224, 14.1, 0.36, 11.4], "300 to 400": [12.0, 0.19, 8.4, 0.27, 13.6], "400 to 500": [12.2, 0.208, 8.1, 0.25, 18.4], "500 to 600": [12.3, 0.189, 6.3, 0.23, 13.6], "600 to 700": [6.2, 0.094, 1.3, 0.1, 4.5], "700 to 800": [1.1, 0.014, 0.0, 0.03, 1.7], "800 to 900": [4.5, 0.054, 0.3, 0.06, 11.2], "900 to 1000": [4.3, 0.106, 0.5, 0.08, 13.8], "1000 to 1100": [1.2, 0.101, 0.1, 0.06, 3.6], "1100 to 1200": [0.1, 0.029, 0.0, 0.02, 0.5]}}, "dielectric_response": {"method": "Perturbation theory in r²SCAN+rVV10 by our DFT code, on a shifted 2×2×2 mesh, with the ions' part from the harmonic modes at Γ. One soft mode can dominate that part in a cell, so these are medians over every cell.", "known_error": "These weren't themselves checked against measurements. In 356 oxide cells both constants were a median 2% above those of a method in VASP, whose static constant erred by about 25% against measured oxides. That one was 1.6 to 1.8 times too high for five of nine films with much La or Zr, and only 0.4 to 0.6 of the four highest measured constants, those of Nb₂O₅, SrTa₂O₆, LaLuO₃ and a bismuth borate.", "electronic_dielectric_constant": 3.88, "static_dielectric_constant": 13.5, "mean_born_charges_e": {"In": 3.25, "O": -2.02, "Si": 3.24, "Zn": 2.15}}, "run_times": ["r²SCAN+rVV10 relaxation, perturbation theory with a field and Allen–Feldman sums in our DFT code, 6 runs (102 to 103 atoms): 553 to 689 s each on 16 vCPUs (AMD EPYC)."]}